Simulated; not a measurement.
{"formula": "ScZr3Sn2", "space_group": "P-4m2", "property": "magnetic moments under pressure", "method": {"name": "r²SCAN, from cells of slightly less and more volume with the shape and atoms relaxed, at 0 K", "program": "dft", "known_error": "In our tests of r²SCAN on three strongly magnetic metals, the net moment's fall with pressure was within 12% of the measured one in two of them, but three times too small in YFe₂, and in 29 crystals whose d ln m/d ln V was 1 or more, another meta-GGA found no magnetic order in half, and typically differed by a factor of two in the rest."}, "notes": ["The values leave out spin–orbit coupling.", "The remaining notes are on the crystal's structure and ground state.", "r²SCAN can give a metal moments that are too large, or that the real one lacks, and can choose the wrong order."], "structure": {"cell": {"a": 4.175, "c": 7.967}, "sites": [["Sc", "1a", 0, 0, 0], ["Zr", "1b", 0.5, 0.5, 0], ["Zr", "2g", 0, 0.5, 0.3517], ["Sn", "2g", 0, 0.5, 0.7229]], "relaxed_in": "r²SCAN", "starting_structure": "a calculated one from the Alexandria database"}, "values": {"log_moment_slope_with_log_volume": 1.31, "hydrostatic_bulk_modulus_GPa": 97.2}, "ground_state": {"method": "r²SCAN", "program": "dft", "energy_above_hull_meV_per_atom": 69, "magnetic_order": "antiferromagnetic"}, "notes_on_the_results": {"notes": ["With 2% less and more volume (steps of 0.02 in ln V), and the shape and atoms relaxed, in the same magnetic order, the pressure changes by +2.02 and −1.87 GPa, which is a bulk modulus of 97.2 GPa. Each 1% of volume changes a by 0.38% and c by 0.24%.", "The integral of the spin density's size, which is 0.24 μB per atom, changes by −2.72% when squeezed and by +2.51% when stretched, so d ln m/d ln V is 1.31."]}, "run_times": {"this_property": ["r²SCAN relaxation in a fixed cell, 8 runs (24 atoms, 180 k-points, spin-polarised): from 2.5 min (3 steps) to 3.6 min (4 steps) on 16 vCPUs (Intel Xeon), summing to 25 min."]}}